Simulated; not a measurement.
{"formula": "KCu3Te2", "space_group": "C2/m", "property": "point defect", "of": {"defect": "F on Te's site", "site": ["Te", "4i", 0.4782, 0, 0.7513]}, "method": {"name": "HSE06 supercell at one k-point, with the atoms held where r²SCAN left them after a search in PBEsol, and corrected for its size", "program": "VASP 6.6.1, with our DFT code for the band gap and the permittivities, our DFT code for the step to the valence-band top, and pydefect 0.10.1 for the correction", "known_error": "Twenty donors' levels were 0.13 eV from measured ones on average, but the eight deeper than 0.1 eV were 0.3 off and the worst 1.2. Any check of this hybrid's levels against measurement, here or in the notes, used r²SCAN's step from the supercell's highest filled level to the valence-band top. None was repeated with the hybrid's own step, which is used here. That step is calculated in our DFT code, and is taken to be the same in VASP."}, "notes": ["Only the nearest neighbours are listed, so longer bonds may be left out.", "The remaining notes are on the crystal's structure and ground state.", "r²SCAN puts Cu's and Ag's filled d levels too high, so such a compound's gap is typically 0.6 to 1.1 eV too narrow, and can close."], "caution": "Some of these results are doubtful; see the notes after them.", "values": {"host_band_gap_eV": 1.36, "stable_charges": [1, -1], "transition_levels": [{"charges": "+1/-1", "above_valence_band_eV": 0.15, "below_conduction_band_eV": 1.21}]}, "structure": {"cell": {"a": 16.455, "b": 4.233, "c": 8.694, "beta": 111.02}, "sites": [["K", "4i", 0.1312, 0, 0.0438], ["Cu", "4i", 0.0863, 0, 0.4147], ["Cu", "4i", 0.3004, 0, 0.5227], ["Cu", "4i", 0.4173, 0, 0.4094], ["Te", "4i", 0.2034, 0, 0.6993], ["Te", "4i", 0.4782, 0, 0.7513]], "relaxed_in": "r²SCAN", "starting_structure": "a measured one from the Crystallography Open Database"}, "ground_state": {"method": "r²SCAN", "program": "our DFT code", "energy_above_hull_meV_per_atom": 20, "magnetic_order": "none"}, "notes_on_the_results": {"notes": ["Charges from +1 to −1 were calculated, in a supercell of 48 atoms whose images lie 9.8 Å apart. There, at one mean-value k-point, away from Γ, VASP relaxed 13 defect structures with PBEsol, and then, with r²SCAN, the best at each charge that the defect held. A relaxation stops, often at its first step in the second functional, once it is predicted to gain under 4 meV more in the first or 8 meV in the second, and that gain is counted. One that runs out of steps may have up to 50 meV left. The size correction (after Kumagai and Oba) uses a static permittivity taken as 10 to 20 by axis. In our DFT code's perturbation theory with r²SCAN a polar vibration is too near zero in frequency to fix the permittivity, and that vibration is taken as real and very soft. Of two sites it is on the one that is lowest at a charge of +1, by 0.36 eV in PBEsol. Its other charges were started only there, and on another site its levels may differ.", "VASP then ran HSE06 on three of the defect's structures and on the perfect cell, with the atoms held. Those are the states that were stable in r²SCAN or might become so, and the hybrid hasn't tested any other charge. The valence-band top is the perfect cell's highest level, moved by HSE06's own step from its k-point to the true top, and the gap of 1.4 eV is HSE06's by our DFT code. These values leave out spin–orbit coupling, which narrows the ground state's gap by 0.06 eV. The step from the perfect cell's highest filled level to the valence-band top is 0.38 eV, by two HSE06 runs in our DFT code on r²SCAN's structures: the perfect supercell at its one k-point, and the crystal's own cell on a k-mesh. Having only one k-point shifts that level, usually downwards through the exact exchange, and counting the step from it cancels that error.", "As the Fermi level rises through the gap, the defect's charge goes from +1 to −1. (+1/−1) lies 0.15 eV above the valence-band top and 1.21 eV below the conduction-band bottom. It takes more than one electron at once (negative U), and there the charge 0 lies 0.12 eV higher by a hydrogen-like estimate.", "Counting from the valence-band top, the study from r²SCAN's energies, in the same gap, has (+1/−1) at 0.23 eV.", "At a charge of +1, it has 1 Cu at 1.92 Å and 2 K at 2.60 to 2.63 Å, where Te had 5 Cu at 2.57 to 2.89 Å and 4 K at 3.56 to 3.63 Å (of which 2 K are now 4.22 to 4.34 Å away and 4 Cu are now 3.41 to 4.76 Å away), and lies 1.3 Å off the site, and 2 Cu atoms have moved 1.0 to 1.1 Å off their sites. At a charge of −1, it has 1 Cu at 1.90 Å and 4 K at 2.55 to 3.50 Å, where Te had 5 Cu at 2.57 to 2.89 Å and 4 K at 3.56 to 3.63 Å (of which 4 Cu are now 3.65 to 4.22 Å away), and lies 1.6 Å off the site, and one Cu atom has moved 2.1 Å towards the defect's site."]}, "run_times": {"this_property": ["Our DFT code, r²SCAN single point (12 atoms, 36 k-points): 8 s on 4 vCPUs (Intel Xeon 6975P-C).", "Our DFT code, HSE06 single point with band energies (12 atoms, 60 k-points, bands at 3 k-points): 1.7 min on 16 vCPUs (AMD EPYC 9R45).", "Our DFT code, HSE06 single point (12 atoms, 60 k-points): 71 s on 16 vCPUs (AMD EPYC 9R45).", "Our DFT code, r²SCAN single point with band energies (12 atoms, 80 k-points, bands at 4 k-points): 5 s on 16 vCPUs (Intel Xeon).", "Our DFT code, r²SCAN DFPT Γ-point phonons, permittivity and Born charges with their ground state (12 atoms, 96 k-points, further k-points of its own for the field's response): 2.1 min on 16 vCPUs (Intel Xeon).", "pydefect, finite-size charge corrections, 14 runs: 2 to 3 s each on 4 vCPUs, summing to 37 s.", "Our DFT code, HSE06 single point of the perfect supercell for the step to the valence-band top (48 atoms, 1 k-point): 32 s on 16 vCPUs (Intel Xeon).", "Our DFT code, HSE06 single point with band edges for the step to the valence-band top (12 atoms, 72 k-points): 1.7 min on 16 vCPUs (Intel Xeon).", "Its runs, timed or not, include those on the perfect crystal, and the semilocal search for the defect's structures."]}}